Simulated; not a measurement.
{"property": "core-level binding energies and their shifts (XPS)", "surface": "bare Si(100), with buckled dimers (p(2×2))", "species": "W(CO)6 (hexacarbonyltungsten), after a reaction on the surface. It is split into C5O5W (bonded to the surface's Si) and CO (bonded to the surface's Si). Within the adsorbate 1 W–C bond opened.", "structure_from": "r²SCAN+rVV10 in our DFT code relaxed it, after a search with a learned potential. That search was for the whole adsorbate and met this product on the way, so other products may lie lower, and the barrier to it wasn't calculated. In that functional it lies at -1.84 eV from the clean slab and the free adsorbate.", "series": ["Core levels of the products of the adsorption of the metal carbonyls on bare Si(100), with buckled dimers (p(2×2)), changing the metal", "Core levels of the products of the adsorption of compounds of W on bare Si(100), with buckled dimers (p(2×2)), changing the ligands", "Core levels of the products of the adsorption of W(CO)6 on the bare (100) faces of group IV, changing the crystal", "Core levels of the products of the adsorption of W(CO)6 on Si(100), changing how the surface is ended"], "slab": "The slab was cut from the bulk crystal, with 7 atomic layers and an H-capped back. The lowest 2 layers and their H are held. Here its cell has 56 Si, 16 H, W, 6 C and 6 O in all, on 1.18 nm², which makes 0.85 of the added species per nm². The p(2×2) buckling stands in for the real face's closely related c(4×2).", "definition": "A binding energy is the energy that takes one electron out of that atom's core shell, with the other electrons relaxed and the nuclei held, as in the main line of an X-ray photoelectron spectrum (XPS). It counts from the clean face's vacuum level, with the substrate's own lines held where they are on the clean face, as spectra are aligned in practice. A measured spectrum counts from the sample's Fermi level, and so lies several eV lower, so it's the distances between the lines here, the substrate's included, that compare with one. A shift is this line less the other, so that a positive one is a higher binding energy. Its initial-state part is the change in the depth of the shell's Kohn–Sham level without a hole, and its final-state part is the rest, which is negative where the hole is better screened. Satellites, multiplets and vibrations are left out.", "method": "Plane-wave PAW DFT in VASP 6.6.1, in r²SCAN, HSE06 and PBEsol, all on that one structure, with a cutoff of 450 eV, real-space projectors, Gaussian smearing of 0.05 eV, a shifted 2×2 mesh, and the Coulomb kernel cut off across the vacuum. The PAW files are Si_GW, H, W_sv_GW, C and O. Each energy is the difference of two self-consistent total energies, with and without the hole (ΔSCF). The hole is spherical and has no spin, and the rest of the core is frozen. The runs have no spin. The electron leaves the slab. Our own classical correction turns the thin slab, with a hole in every cell, into a thick solid with one hole. It treats the hole as a charge in a layered dielectric (after Komsa and Pasquarello, Phys. Rev. Lett. 110, 095505, 2013), whose permittivity is the slab's own answer to a field in r²SCAN. With a hole the bands' fillings are held, with few or no empty bands, so VASP's warnings of too few bands and of their order are expected. The energy is minimised until a step gains under 3 meV, or for at most 16 steps (twice, if those still gain over 30), in PBEsol from the ground state's orbitals, and then in each other functional from the last one's. That aims at the state which grows out of the ground state, though where the hole pulls an empty level down, electrons can drift into it. HSE06 took one point of that mesh, plus r²SCAN's change from there to the whole mesh. Charges are Bader's, from critic2, and count the hole's own. They're only a rough guide to a shift, since a hole makes its atom's basin swell, and the border between two atoms of one element moves easily. So a species' gain of Bader electrons overstates what the hole draws from the slab, most of all where its atom is bonded to the surface. A bond here is a distance within about 0.4 Å of the sum of two covalent radii.", "scale": "The calculation gives only differences, so each functional is made to match one measured line of each element, which no shift depends on: W 4f7/2 at 31.4 eV from the Fermi level in tungsten (as given by the X-Ray Data Booklet), with HSE06 made to match r²SCAN on a smaller cell of it; O 1s at 539.9 eV in H2O gas (as given by Ozaki et al., 2016); C 1s at 290.84 eV in CH4 gas (as given by Wang and Chong, 2025); Si 2p3/2 at 107.1 eV in SiH4 gas (our estimate from the 107.3 eV that Ozaki et al., 2016 give for Si 2p, which we take for the doublet's centre).", "known_errors": "Our lab check was on bare and ended faces of Si, Ge, diamond and SiC, small organic molecules on Si and Ge, and bare III–V faces. r²SCAN missed 31 measured shifts between two lines of one element in one sample by 0.12 eV on average, or 25% of their mean size (HSE06 by 0.12 eV and PBEsol by 0.14 eV), and by 0.6 at most, and had the right sign in 24 of the 25 of 0.2 eV or more. It missed 6 distances between lines of unlike elements by 0.17 eV on average, or 0.06% (HSE06 by 0.16 eV and PBEsol by 0.24 eV), and by 0.3 at most. In a change of those from one species or surface to another it missed by 0.23 eV, or 25% of the changes' mean size. That met our own marks. It had no case like this one, with such a species on this sort of substrate, so these values' errors may be larger. A transition metal's own line in a compound is less sure: r²SCAN missed 6 measured shifts of Ti, Cr, Fe and Co between gases by 0.45 eV on average, or 18% (HSE06 by 0.30 eV). The scale of W is set in a metallic crystal, and carries over to other materials less well. On such scales r²SCAN's binding energies of gases were off from measurements by -0.1 to +0.1 eV for Sn, -1.2 to -0.3 eV for Ti, -1.1 to -0.3 eV for Cr, +0.3 to +0.4 eV for Fe and +0.2 to +0.9 eV for Co (at most 0.3%), and no other element was tested. A distance between such a line and another element's has that error too, and shifts between like compounds should be surer. On the molecules by which we chose the PAW files, r²SCAN's shifts differed on average from those of all-electron PySCF, whose whole core relaxes, by 0.07 eV for W (1%; 4 molecules; 0.03 eV in the final-state part alone), 0.03 eV for O (2%; 8 molecules; 0.05 eV in the final-state part alone), 0.05 eV for C (1%; 10 molecules; 0.03 eV in the final-state part alone) and 0.18 eV for Si (7%; 6 molecules; 0.11 eV in the final-state part alone). In tests on a few insulators and semiconductors, a line moved by 0.03 eV on average and 0.16 at most with the holes twice as far apart, at the same coverage (21 holes, in PBEsol); by 0.03 eV on average and 0.10 at most with a thicker slab (9 holes, in PBEsol); by 0.01 eV on average and 0.08 at most with a finer k-mesh (15 holes, in PBEsol); by 0.03 eV on average and 0.13 at most with a cutoff of 600 eV and exact projectors (9 holes, in r²SCAN). No shift of a surface species from a free molecule was checked against measurements, and such a one also has the error of the face's vacuum level. The lines are for this coverage, and include the field of the species in the other cells. In three PBEsol tests outside metals, a quarter of the coverage moved a line by 0.14 to 0.37 eV, or 14 to 27% of the species' change to the vacuum level. A line also depends on its structure: bonds 0.02 Å shorter moved one molecule's Hf 4f by 0.22 eV.", "substrate": {"about": "Its own lines are of a hole on one atom near the clean slab's middle, which is only 4 Å under its outermost atoms, moved by their initial-state shifts to the mean of that element's atoms there.", "binding_energy_eV": {"Si 2p3/2": {"r²SCAN": 104.24, "HSE06": 104.29, "PBEsol": 104.34}}, "standard_deviation_of_those_atoms'_levels_in_r²SCAN_eV": {"Si": 0.17}, "electronic_permittivity_in_the_slab's_middle_in_r²SCAN": 12.5, "change_of_the_vacuum_level_from_the_clean_face's_in_r²SCAN_eV": -0.01}, "lines": [{"line": "W 4f7/2", "atom": "W1", "which_is": "W in C5O5W, bonded to 5 C, and to Si of the surface", "atoms_like_it_with_itself": 1, "bond_lengths_ang": {"C": [1.95, 2.01, 2.04, 2.04, 2.08], "surface Si": [2.64]}, "height_over_the_clean_face's_outermost_heavy_atom_ang": 2.2, "binding_energy_eV": {"r²SCAN": 36.62, "HSE06": 36.42, "PBEsol": 36.48}, "in_r²SCAN": {"bader_charge_without_and_with_the_hole_e": [1.43, 1.09], "species'_gain_of_bader_electrons_with_the_hole": 0.4, "correction_for_the_hole's_images_already_included_eV": 2.87}}, {"line": "O 1s", "atom": "O2", "which_is": "O in C5O5W, bonded to C, and to Si of the surface", "atoms_like_it_with_itself": 1, "bond_lengths_ang": {"C": [1.2], "surface Si": [1.9]}, "height_over_the_clean_face's_outermost_heavy_atom_ang": 1.2, "binding_energy_eV": {"r²SCAN": 538.61, "HSE06": 538.55, "PBEsol": 538.56}, "in_r²SCAN": {"bader_charge_without_and_with_the_hole_e": [-1.36, -0.84], "species'_gain_of_bader_electrons_with_the_hole": 0.27, "correction_for_the_hole's_images_already_included_eV": 2.77}}, {"line": "C 1s", "atom": "C3", "which_is": "C in CO, bonded to O, and to Si of the surface", "atoms_like_it_with_itself": 1, "bond_lengths_ang": {"O": [1.14], "surface Si": [1.85]}, "height_over_the_clean_face's_outermost_heavy_atom_ang": 1.0, "doubt": "Its energy was slow to settle, probably as electrons drifted into a level that the hole pulls down. So every functional's value may include some or all of that transfer, and a measured line may be split, or lie higher. ", "binding_energy_eV": {"r²SCAN": 291.74, "HSE06": 292.32, "PBEsol": 291.51}, "in_r²SCAN": {"bader_charge_without_and_with_the_hole_e": [0.65, -0.03], "species'_gain_of_bader_electrons_with_the_hole": 0.86, "correction_for_the_hole's_images_already_included_eV": 2.46}}, {"line": "O 1s", "atom": "O4", "which_is": "O in C5O5W, bonded to C", "atoms_like_it_with_itself": 3, "bond_lengths_ang": {"C": [1.15]}, "height_over_the_clean_face's_outermost_heavy_atom_ang": 1.8, "binding_energy_eV": {"r²SCAN": 538.24, "HSE06": 538.27, "PBEsol": 538.15}, "in_r²SCAN": {"bader_charge_without_and_with_the_hole_e": [-1.17, -0.72], "species'_gain_of_bader_electrons_with_the_hole": 0.29, "range_of_the_like_atoms'_initial-state_shifts_from_this_one_eV": [-0.35, 0.0], "correction_for_the_hole's_images_already_included_eV": 2.85}}, {"line": "O 1s", "atom": "O5", "which_is": "O in C5O5W, bonded to C", "atoms_like_it_with_itself": 1, "bond_lengths_ang": {"C": [1.14]}, "height_over_the_clean_face's_outermost_heavy_atom_ang": 3.6, "doubt": "Its energy was slow to settle, probably as electrons drifted into a level that the hole pulls down. So every functional's value may include some or all of that transfer, and a measured line may be split, or lie higher. ", "binding_energy_eV": {"r²SCAN": 538.61, "HSE06": 538.71, "PBEsol": 538.49}, "in_r²SCAN": {"bader_charge_without_and_with_the_hole_e": [-1.13, -0.69], "species'_gain_of_bader_electrons_with_the_hole": 0.41, "correction_for_the_hole's_images_already_included_eV": 2.89}}, {"line": "C 1s", "atom": "C6", "which_is": "C in C5O5W, bonded to O and W", "atoms_like_it_with_itself": 5, "bond_lengths_ang": {"O": [1.15], "W": [2.04]}, "height_over_the_clean_face's_outermost_heavy_atom_ang": 2.0, "doubt": "Its energy was slow to settle, probably as electrons drifted into a level that the hole pulls down. So every functional's value may include some or all of that transfer, and a measured line may be split, or lie higher. ", "binding_energy_eV": {"r²SCAN": 291.77, "HSE06": 292.16, "PBEsol": 291.69}, "in_r²SCAN": {"bader_charge_without_and_with_the_hole_e": [0.84, 0.26], "species'_gain_of_bader_electrons_with_the_hole": 0.34, "range_of_the_like_atoms'_initial-state_shifts_from_this_one_eV": [-0.16, 0.35], "correction_for_the_hole's_images_already_included_eV": 2.83}}, {"line": "O 1s", "atom": "O7", "which_is": "O in CO, bonded to C", "atoms_like_it_with_itself": 1, "bond_lengths_ang": {"C": [1.14]}, "height_over_the_clean_face's_outermost_heavy_atom_ang": 1.9, "doubt": "Its energy was slow to settle, probably as electrons drifted into a level that the hole pulls down. So every functional's value may include some or all of that transfer, and a measured line may be split, or lie higher. ", "binding_energy_eV": {"r²SCAN": 538.5, "HSE06": 538.72, "PBEsol": 538.32}, "in_r²SCAN": {"bader_charge_without_and_with_the_hole_e": [-1.06, -0.69], "species'_gain_of_bader_electrons_with_the_hole": 0.78, "correction_for_the_hole's_images_already_included_eV": 2.52}}, {"line": "Si 2p3/2", "atom": "Si8", "which_is": "surface Si bonded to 3 Si, and to C of the species", "atoms_like_it_with_itself": 1, "bond_lengths_ang": {"Si": [2.39, 2.39, 2.44], "species C": [1.85]}, "height_over_the_clean_face's_outermost_heavy_atom_ang": -0.5, "binding_energy_eV": {"r²SCAN": 105.28, "HSE06": 105.37, "PBEsol": 105.27}, "shifts": [{"from": "the substrate's own line", "eV": {"r²SCAN": 1.04, "HSE06": 1.07, "PBEsol": 0.93}, "initial-state_part_in_r²SCAN_eV": 0.82, "final-state_part_in_r²SCAN_eV": 0.22}], "in_r²SCAN": {"bader_charge_without_and_with_the_hole_e": [0.17, -0.37], "correction_for_the_hole's_images_already_included_eV": 2.51}}, {"line": "Si 2p3/2", "atom": "Si9", "which_is": "surface Si bonded to 3 Si, and to W of the species", "atoms_like_it_with_itself": 1, "bond_lengths_ang": {"Si": [2.38, 2.38, 2.44], "species W": [2.64]}, "height_over_the_clean_face's_outermost_heavy_atom_ang": -0.1, "binding_energy_eV": {"r²SCAN": 104.51, "HSE06": 104.63, "PBEsol": 104.62}, "shifts": [{"from": "the substrate's own line", "eV": {"r²SCAN": 0.27, "HSE06": 0.34, "PBEsol": 0.28}, "initial-state_part_in_r²SCAN_eV": 0.31, "final-state_part_in_r²SCAN_eV": -0.04}], "in_r²SCAN": {"bader_charge_without_and_with_the_hole_e": [0.22, -1.09], "correction_for_the_hole's_images_already_included_eV": 2.56}}, {"line": "Si 2p3/2", "atom": "Si10", "which_is": "surface Si bonded to 3 Si, and to O of the species", "atoms_like_it_with_itself": 1, "bond_lengths_ang": {"Si": [2.36, 2.36, 2.42], "species O": [1.9]}, "height_over_the_clean_face's_outermost_heavy_atom_ang": -0.4, "binding_energy_eV": {"r²SCAN": 105.22, "HSE06": 105.31, "PBEsol": 105.23}, "shifts": [{"from": "the substrate's own line", "eV": {"r²SCAN": 0.97, "HSE06": 1.02, "PBEsol": 0.89}, "initial-state_part_in_r²SCAN_eV": 0.88, "final-state_part_in_r²SCAN_eV": 0.09}], "in_r²SCAN": {"bader_charge_without_and_with_the_hole_e": [0.21, -0.53], "correction_for_the_hole's_images_already_included_eV": 2.49}}], "agreement_of_the_functionals": {"shifts_whose_sign_they_agree_on": 3, "shifts_whose_sign_they_disagree_on": 0, "their_mean_span": "0.11 eV, or 15% of the shifts' mean size"}, "clean_face's_top_atoms'_binding_energies_in_r²SCAN_eV": ["Si bonded to 3 Si, 0.0 Å deep: 103.74", "Si bonded to 4 Si, 1.5 Å deep: 104.27", "Si bonded to 3 Si, 0.7 Å deep: 104.46"], "structure": {"about": "In Å, with z along the outward normal. The atoms with lines are numbered, and the rest of the species and the slab's nearest atoms follow.", "cell_ang": [[10.872, 0.0, 0.0], [0.0, 10.872, 0.0], [0.0, 0.0, 25.0]], "atoms": ["W1 0.00 0.00 0.00", "O2 2.12 -2.11 -0.97", "C3 -3.31 3.33 -1.13", "O4 2.11 2.36 -0.34", "O5 -2.05 2.02 1.45", "C6 -1.49 -1.37 -0.19", "O7 -3.84 3.85 -0.27", "Si8 -2.61 2.63 -2.69", "Si9 -0.90 0.92 -2.30", "Si10 2.78 -2.77 -2.62", "C -1.33 1.31 0.93", "O -2.35 -2.12 -0.36", "C 1.36 1.50 -0.17", "C 0.57 -0.57 1.84", "O 0.89 -0.91 2.88", "C 1.29 -1.28 -0.69", "Si 0.87 -3.69 -3.64", "Si 3.71 -0.86 -3.64", "Si -1.91 -0.71 -3.71", "Si 0.73 1.93 -3.71", "Si -1.69 4.60 -3.68", "Si -4.59 1.71 -3.68", "Si 4.45 -4.44 -2.09", "Si -3.97 -1.50 -2.91", "Si 1.52 3.98 -2.91", "Si -3.23 0.55 -5.21", "Si -0.53 3.24 -5.21", "Si 4.92 -2.19 -5.14", "Si 2.21 -4.91 -5.14", "Si 3.58 4.79 -3.59", "Si -4.77 -3.57 -3.59"]}, "run_times": ["the ground state of a slab in VASP, in PBEsol and then r²SCAN, with its answer to a field (85 atoms): 530 s on 16 vCPUs (Intel Xeon).", "the ground state of a slab in VASP, in PBEsol and then r²SCAN and then HSE06 (85 atoms): 839 s on 16 vCPUs (AMD EPYC).", "a core hole of a slab in VASP, in PBEsol and then r²SCAN, 10 runs (85 atoms): 264 to 846 s each on 16 vCPUs (AMD EPYC, Intel Xeon).", "a core hole of a slab in VASP, in PBEsol and then r²SCAN and then HSE06, 10 runs (85 atoms): 461 to 673 s each on 16 vCPUs (AMD EPYC, Intel Xeon)."]}